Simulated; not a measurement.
{"formula": "C6H18Mn2O16", "space_group": "P-1", "property": "effective masses", "method": {"name": "r²SCAN+U+rVV10 without spin–orbit coupling or phonons, as the bare bands' conductivity masses, averaged over each edge's carriers at 300 K", "program": "The DFT code and BoltzTraP2 26.3.1"}, "notes": ["A carrier's mass is the harmonic mean over directions.", "The distance to the next band is the least at one k-point, among the states within 0.1 eV of the edge.", "A density-of-states mass is that of one band with both spins which would hold as many carriers.", "The moments are held in their order, which a real crystal may have lost at 300 K. Another order, even of nearly the same energy, can halve or double a heavy mass.", "Values are capped at 50 mₑ. A heavier mass is only rough, and the interpolation's noise can make it far too light.", "These masses can depend strongly on the U, and with the same U two codes differed by a quarter in one of our tests. Real carriers in such a crystal may hop as small polarons, which are left out.", "Coordinates of k are in the reciprocal axes of the conventional cell.", "The remaining notes are on the crystal's structure and ground state.", "In our tests on oxides of divalent Mn or Ni, the gap in r²SCAN with a U was mostly too narrow, by up to 1.8 eV.", "r²SCAN+U+rVV10 can choose the wrong magnetic order, or give one to a crystal that really has none."], "caution": "Some of these results are doubtful; see the notes after them.", "values": {"electron_mass_mₑ": 11, "electron_masses_by_direction_mₑ": {"at 17° from [101]": 5.4, "at 4° from b": 14, "at 14° from [10−1]": "over 50"}, "electron_density_of_states_mass_mₑ": 9.6, "effective_density_of_conduction_states_at_300_K_per_cm3": 7.4e+20, "conduction_bottom_at": "zone-boundary point k = (0.5, 0, 0)", "distance_to_the_next_conduction_band_of_its_spin_eV": 0.23, "distance_to_the_conduction_bottom_of_the_other_spin_eV": 0.0, "hole_mass_mₑ": 13, "hole_masses_by_direction_mₑ": {"at 13° from c": 5.1, "at 15° from the normal to the bc plane": 37, "normal to the ac plane": "over 50"}, "hole_density_of_states_mass_mₑ": 7.5, "effective_density_of_valence_states_at_300_K_per_cm3": 5.1e+20, "valence_top_at": "zone-boundary point k = (0.5, −0.5, 0.5)", "distance_to_the_next_valence_band_of_its_spin_eV": 0.01, "distance_to_the_valence_top_of_the_other_spin_eV": 1.48}, "structure": {"cell": {"a": 6.147, "b": 7.907, "c": 8.022, "alpha": 108.86, "beta": 96.23, "gamma": 96.41}, "sites": [["Mn", "2i", 0.1946, 0.2394, 0.3018], ["H", "2i", 0.0529, 0.0575, 0.6806], ["H", "2i", 0.0153, 0.4087, 0.6224], ["H", "2i", 0.1575, 0.8725, 0.2562], ["H", "2i", 0.1776, 0.7438, 0.9143], ["H", "2i", 0.2049, 0.9393, 0.9029], ["H", "2i", 0.2214, 0.3166, 0.652], ["H", "2i", 0.3526, 0.7662, 0.6823], ["H", "2i", 0.3828, 0.6544, 0.4882], ["H", "2i", 0.4383, 0.5558, 0.8368], ["C", "2i", 0.2658, 0.5521, 0.1459], ["C", "2i", 0.3386, 0.2558, 0.9462], ["C", "2i", 0.4432, 0.452, 0.055], ["O", "2i", 0.1069, 0.9808, 0.3315], ["O", "2i", 0.1516, 0.3767, 0.5745], ["O", "2i", 0.1597, 0.8091, 0.8291], ["O", "2i", 0.1877, 0.6671, 0.0921], ["O", "2i", 0.207, 0.5103, 0.2773], ["O", "2i", 0.2805, 0.1548, 0.0341], ["O", "2i", 0.3149, 0.2035, 0.7802], ["O", "2i", 0.4618, 0.741, 0.6001]], "relaxed_in": "r²SCAN+U+rVV10 (U = 1.7 eV on Mn)", "starting_structure": "a measured one from the Crystallography Open Database"}, "ground_state": {"method": "r²SCAN+U+rVV10", "program": "dft", "energy_above_hull_meV_per_atom": 49, "magnetic_order": "ferromagnetic", "kind_of_order_is_decided_in_this_method": false}, "notes_on_the_results": {"notes": ["Electrons, whose edge lies at the zone-boundary point k = (0.5, 0, 0): 5.36 mₑ at 17° from [101], 13.5 at 4° from b and 62 at 14° from [10−1], with a harmonic mean of 10.8. Their density-of-states mass, that of one band with both spins which would hold as many carriers as all their valleys do, is 9.57 mₑ. At the edge's own wavevector, the next band of its spin lies 0.33 eV higher. Among the states within 0.1 eV of the edge, that vertical distance falls to about 0.23 eV. The other spin's edge lies at about the same level.", "Holes, whose edge lies at the zone-boundary point k = (0.5, −0.5, 0.5): 5.14 mₑ at 13° from c, 36.9 at 15° from the normal to the bc plane and 72 normal to the ac plane, with a harmonic mean of 12.7. Their density-of-states mass, that of one band with both spins which would hold as many carriers as all their valleys do, is 7.47 mₑ. At the edge's own wavevector, the next band of its spin lies 0.16 eV lower. Among the states within 0.1 eV of the edge, that vertical distance falls to about 0.01 eV. The other spin's edge lies about 1.48 eV lower.", "The remaining notes are on the crystal's structure and ground state.", "The magnetic order is undecided, since the lowest states are too close to rank with confidence.", "The gap depends on the order: in r²SCAN+U+rVV10 and on the same k-points, another state, with opposed spins and no net moment, has a gap that is 0.06 eV wider."], "on_the_method": {"known_error": "We have no test on magnets or on crystals of molecules or on bands as narrow as its electrons' and holes', whose masses depend strongly on the functional and the U, and whose real carriers often hop as small polarons."}}, "run_times": {"this_property": ["r²SCAN+U+rVV10 single point with band energies, 4 runs (42 atoms, 120 k-points, spin-polarised): from 39 s (bands at 71 k-points) to 73 s (bands at 320 k-points) on 16 vCPUs (AMD EPYC), summing to 3.8 min.", "BoltzTraP2, band interpolation and Boltzmann transport (42 atoms, 8 bands, 331 irreducible k-points): 4 s on 4 vCPUs (AMD EPYC).", "Together these used 61 vCPU-minutes."]}}